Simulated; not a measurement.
{"formula": "C4H20B20Te4", "space_group": "P-1", "property": "relaxed structure and formation energy", "method": {"name": "r²SCAN+rVV10", "program": "dft", "known_error": "On molecular and organic crystals with hydrogen in our tests, none with a Hubbard U, it put 14 formation energies 0.1 eV per atom below their measured enthalpies, and made volumes 5% too small, on average. Its competing phases and elements may have used any of our builds. Put on one zero, their energies agreed within 0.13 meV per atom in nine of ten, but about one magnetic run in fifty ended in another state."}, "notes": ["The values with spin–orbit coupling rest on a further run, with no atom moved. All the others leave it out.", "The hull is built from a list of measured and predicted phases of these elements, in the same method. Most of those were relaxed by a learned potential and then loosely by DFT, which in a few left the potential's cell as it was.", "The formation energy leaves out zero-point energy, which matters with so much hydrogen.", "The cohesive energy is relative to free atoms, and not to free molecules.", "A label such as C1 counts that element's sites, in the structure's order.", "Our list of phases has no other structure of this formula, so none was compared.", "In a crystal of molecules, the gap in r²SCAN+rVV10 was typically 35 to 45% narrower than by G₀W₀ in our tests."], "structure": {"cell": {"a": 6.688, "b": 8.497, "c": 9.729, "alpha": 83.2, "beta": 79.59, "gamma": 82.36}, "sites": [["C", "2i", 0.1629, 0.3986, 0.2529], ["C", "2i", 0.2619, 0.2738, 0.3782], ["H", "2i", 0.0477, 0.991, 0.7702], ["H", "2i", 0.1011, 0.6369, 0.8852], ["H", "2i", 0.1199, 0.7165, 0.5764], ["H", "2i", 0.1877, 0.0026, 0.4769], ["H", "2i", 0.2328, 0.1234, 0.9609], ["H", "2i", 0.31, 0.4669, 0.0038], ["H", "2i", 0.3607, 0.8168, 0.9544], ["H", "2i", 0.4153, 0.8973, 0.1896], ["H", "2i", 0.4037, 0.8934, 0.6328], ["H", "2i", 0.5241, 0.4475, 0.2495], ["B", "2i", 0.0288, 0.2504, 0.3416], ["B", "2i", 0.0457, 0.2962, 0.1568], ["B", "2i", 0.0796, 0.0951, 0.2283], ["B", "2i", 0.215, 0.0845, 0.3698], ["B", "2i", 0.243, 0.1616, 0.0726], ["B", "2i", 0.2903, 0.3575, 0.0905], ["B", "2i", 0.3474, 0.0317, 0.2041], ["B", "2i", 0.4219, 0.349, 0.235], ["B", "2i", 0.4594, 0.1461, 0.304], ["B", "2i", 0.4783, 0.1962, 0.1206], ["Te", "2i", 0.0723, 0.6515, 0.2691], ["Te", "2i", 0.3028, 0.344, 0.5777]], "relaxed_in": "r²SCAN+rVV10", "before_relaxation": {"source": "a calculated one from the Materials Project", "space_group": "P-1", "cell": {"a": 7.187, "b": 8.957, "c": 10.226, "alpha": 84.22, "beta": 78.47, "gamma": 81.78}, "sites": [["C", "2i", 0.1599, 0.3915, 0.256], ["C", "2i", 0.2525, 0.2753, 0.374], ["H", "2i", 0.0274, 0.9807, 0.7675], ["H", "2i", 0.0825, 0.6468, 0.8766], ["H", "2i", 0.1041, 0.7174, 0.5807], ["H", "2i", 0.1872, 0.017, 0.4665], ["H", "2i", 0.2374, 0.1268, 0.9736], ["H", "2i", 0.3019, 0.4543, 0.0173], ["H", "2i", 0.3854, 0.8124, 0.9453], ["H", "2i", 0.4081, 0.9134, 0.1916], ["H", "2i", 0.4293, 0.8813, 0.6402], ["H", "2i", 0.4986, 0.4397, 0.2508], ["B", "2i", 0.0366, 0.2505, 0.3397], ["B", "2i", 0.0554, 0.2918, 0.1633], ["B", "2i", 0.0902, 0.1013, 0.2298], ["B", "2i", 0.2137, 0.0942, 0.3648], ["B", "2i", 0.2447, 0.1638, 0.0811], ["B", "2i", 0.2835, 0.3513, 0.0999], ["B", "2i", 0.342, 0.042, 0.2055], ["B", "2i", 0.4037, 0.3457, 0.237], ["B", "2i", 0.4416, 0.1538, 0.3014], ["B", "2i", 0.4618, 0.1989, 0.1266], ["Te", "2i", 0.0666, 0.6334, 0.2778], ["Te", "2i", 0.2842, 0.3491, 0.5658]]}}, "values": {"formation_energy_eV_per_atom": -0.03, "energy_above_hull_meV_per_atom": 97, "cohesive_energy_eV_per_atom": 4.48, "band_gap_eV": 2.46, "gap_is_direct": false, "least_direct_gap_eV": 2.55, "density_g_per_cm3": 2.46, "volume_Å3_per_atom": 11.18, "magnetic_order": "none", "formation_energy_with_spin_orbit_eV_per_atom": -0.03, "band_gap_with_spin_orbit_eV": 2.45, "least_direct_gap_with_spin_orbit_eV": 2.55, "dimensions_of_bonding": 0, "is_polar": false, "nearest_neighbours_Å": {"H–B": 1.18, "C–C": 1.69, "C–Te": 2.17}, "neighbours": {"C1 and C2": "1 C at 1.69 Å, 4 B at 1.69 to 1.71 Å and 1 Te at 2.17 Å", "H1, H2, H3, H4, H5, H6, H7, H8, H9 and H10": "1 B at 1.18 to 1.19 Å", "B1 and B8": "1 H at 1.18 Å, 2 C at 1.70 to 1.71 Å and 3 B at 1.77 to 1.78 Å", "B2, B4, B6 and B9": "1 H at 1.18 Å, 1 C at 1.69 to 1.71 Å and 4 B at 1.77 to 1.78 Å", "B3, B5, B7 and B10": "1 H at 1.19 Å and 5 B at 1.77 to 1.79 Å", "Te1 and Te2": "1 C at 2.17 Å and 1 Te at 2.67 Å (C–Te–Te 103°)"}, "lowest_mixture_of_other_formulas": [{"formula": "B14H16", "space_group": "C2/c", "share_of_atoms": 0.414, "formation_energy_eV_per_atom": -0.097, "structure_is_by_analogy": true}, {"formula": "B13C2", "space_group": "R-3m", "share_of_atoms": 0.258, "formation_energy_eV_per_atom": -0.093, "structure_is_from": "the Materials Project"}, {"formula": "CH4", "space_group": "I-43m", "share_of_atoms": 0.245, "formation_energy_eV_per_atom": -0.258, "structure_is_from": "the Materials Project"}, {"formula": "Te", "share_of_atoms": 0.083}], "energy_above_that_mixture_meV_per_atom": 97}, "notes_on_the_results": {"notes": ["DFT reaches this structure both by itself and after a learned potential has taken the relaxation's first steps. No distortion of lower symmetry was looked for, except any that an order of spins or orbitals brings, so the crystal may be unstable against one.", "Through its 0 to 2 C and 1 H, each B shares an edge with 0 to 1 B, and corners with 0 to 4 B (B–C–B 63 to 115°). That count leaves out Te.", "The strongest bonds, judged by their lengths, form separate C₄H₂₀B₂₀Te₄ groups, and the shortest contact between those is H–H at 2.24 Å. Between atoms other than H it is B–Te at 3.75 Å.", "The formation energy is relative to graphite, H₂ molecules, α-rhombohedral B and trigonal Te.", "The relaxed crystal is itself among the listed phases, one from the Materials Project, and the Materials Project or the COD lists a sample in its space group.", "No moments survive from a start with parallel spins.", "The band gap is indirect, from the zone-boundary point k = (0.5, 0.5, 0) to a point near k = (0.12, 0.43, 0.33). The least direct gap lies at a point near k = (0.17, 0.4, 0.32). Here k is in the reciprocal axes of the conventional cell."]}, "run_times": {"relaxation_and_ground_state": ["The learned potential PET-MAD, first guess at the structure, which DFT may not use (48 atoms): 24 s on 4 vCPUs (Intel Xeon).", "r²SCAN+rVV10 single point, 3 runs (48 atoms): from 7 s (12 k-points) to 15 s (18 k-points, spin-polarised) on 16 vCPUs (AMD EPYC), summing to 35 s.", "r²SCAN+rVV10 relaxation, 5 runs (48 atoms): from 10 s (18 k-points, 2 steps) to 23 s (18 k-points, 10 steps) on 16 vCPUs (AMD EPYC), summing to 81 s.", "r²SCAN+rVV10 single point with band energies, 3 runs (48 atoms, 18 k-points): from 12 s (bands at 30 k-points) to 30 s (bands at 95 k-points) on 16 vCPUs (AMD EPYC), summing to 58 s.", "r²SCAN+rVV10+SOC single point with band energies (48 atoms, 12 k-points, bands at 15 k-points): 20 s on 16 vCPUs (AMD EPYC).", "Together these used 53 vCPU-minutes."]}}